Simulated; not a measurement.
{"formula": "Cu3VTe3S", "space_group": "R3m", "property": "effective masses", "method": {"name": "r²SCAN without spin–orbit coupling or phonons, as the bare bands' conductivity masses, averaged over each edge's carriers at 300 K", "program": "The DFT code and BoltzTraP2 26.3.1", "known_error": "In our tests against HSE06 with spin–orbit coupling, r²SCAN's mean masses were 8% off for the electrons of 12 semiconductors and 13% off for the holes of nine, which were mostly too light."}, "notes": ["A carrier's mass is the harmonic mean over directions.", "The distance to the next band is the least at one k-point, among the states within 0.1 eV of the edge.", "Spin–orbit coupling on its heavy atoms can change the masses markedly.", "Coordinates of k are in the reciprocal axes of the conventional cell.", "The remaining notes are on the crystal's structure and ground state.", "r²SCAN puts Cu's and Ag's filled d levels too high, so such a compound's gap is typically 0.6 to 1.1 eV too narrow, and can close."], "caution": "Some of these results are doubtful; see the notes after them.", "structure": {"cell": {"a": 8.055, "c": 10.308}, "sites": [["Cu", "9b", 0.1599, 0.8401, 0], ["V", "3a", 0, 0, 0.1677], ["Te", "9b", 0.1727, 0.8273, 0.2496], ["S", "3a", 0, 0, 0.9538]], "relaxed_in": "r²SCAN", "starting_structure": "a calculated one, made by putting other elements into a structure from the Materials Project or the Crystallography Open Database and relaxing it with the learned potential PET-OMat"}, "values": {"electron_mass_mₑ": 2.1, "electron_masses_by_direction_mₑ": {"in the ab plane": 2.1, "along c": 2.2}, "electron_density_of_states_mass_mₑ": 4.3, "effective_density_of_conduction_states_at_300_K_per_cm3": 2.3e+20, "conduction_bottom_at": "zone-boundary point k = (0.5, 0, 0.5)", "distance_to_the_next_conduction_band_eV": 0.0, "hole_mass_mₑ": 0.44, "hole_masses_by_direction_mₑ": {"in the ab plane": 0.37, "along c": 0.74}, "hole_density_of_states_mass_mₑ": 0.43, "effective_density_of_valence_states_at_300_K_per_cm3": 7.2e+18, "valence_top_at": "zone-boundary point k = (0, 0, 1.5)", "distance_to_the_next_valence_band_eV": 0.18}, "ground_state": {"method": "r²SCAN", "program": "dft", "energy_above_hull_meV_per_atom": 3, "magnetic_order": "none"}, "notes_on_the_results": {"notes": ["HSE06 puts the conduction bottom at zone-boundary point k = (0, 0.5, 1), so the electrons' masses may differ from these."]}, "run_times": {"this_property": ["r²SCAN single point with band energies, 2 runs (8 atoms, 112 k-points): 18 s (bands at 29 k-points) and 19 s (bands at 38 k-points) on 4 vCPUs (AMD EPYC).", "r²SCAN single point with band energies, 4 runs (8 atoms, 112 k-points): from 12 s to 24 s (both of those: bands at 320 k-points) on 16 vCPUs (AMD EPYC), summing to 77 s.", "BoltzTraP2, band interpolation and Boltzmann transport (8 atoms, 6 bands, 513 irreducible k-points): 20 s on 4 vCPUs (AMD EPYC).", "Together these used 24 vCPU-minutes."]}}